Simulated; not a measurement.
{"formula": "VTeO4", "space_group": "P2_1/c", "property": "a calculation that gave no result", "of": {"calculation": "magnetocrystalline anisotropy", "settings": {"functional": "r2SCAN", "self-consistent": false}}, "method": {"name": "magnetocrystalline anisotropy, for the crystal as relaxed in r²SCAN+U+rVV10 (U = 1 eV on V)", "program": "dft"}, "notes": ["The remaining notes are on the crystal's structure and ground state.", "A real form can lie above another if it is made at high pressure or temperature. DFT can also misrank two forms, as r²SCAN puts rutile above anatase, and hcp Co above bcc.", "r²SCAN+U+rVV10 can choose the wrong magnetic order, or give one to a crystal that really has none.", "A U can give moments to a compound with one d electron that really has none, as it does the metal SrVO₃, and VO₂, whose ions really pair."], "caution": "The crystal's structure or ground state is in some doubt; see the notes after the results.", "structure": {"cell": {"a": 4.27, "b": 13.406, "c": 5.423, "beta": 91.14}, "sites": [["V", "4e", 0.1684, 0.1597, 0.1642], ["Te", "4e", 0.4538, 0.6096, 0.8558], ["O", "4e", 0.2118, 0.6638, 0.3266], ["O", "4e", 0.2465, 0.0797, 0.8762], ["O", "4e", 0.2939, 0.2223, 0.4835], ["O", "4e", 0.3169, 0.0466, 0.3704]], "relaxed_in": "r²SCAN+U+rVV10 (U = 1 eV on V)", "starting_structure": "a measured one from the Crystallography Open Database"}, "ground_state": {"method": "r²SCAN+U+rVV10", "program": "dft", "energy_above_hull_meV_per_atom": 15, "magnetic_order": "ferromagnetic", "kind_of_order_is_decided_in_this_method": false}, "notes_on_the_results": {"notes": ["The anisotropy is not settled, since second variation couldn't be solved, and self-consistent runs alone aren't made for an order of so low a symmetry. The finest k-mesh has 36 points, with a smearing of 0.05 eV.", "The remaining notes are on the crystal's structure and ground state.", "The crystal lies 15 meV per atom above another structure of this formula, one from the Materials Project in space group P2_1/c too but with its atoms arranged differently.", "The magnetic order is undecided, since the lowest states are too close to rank with confidence.", "The gap depends on the order: in r²SCAN+U+rVV10 and on the same k-points, another state, with opposed spins and no net moment, has a gap that is 0.13 eV wider."]}, "run_times": {"this_calculation": ["r²SCAN single point with force-theorem magnetic anisotropy, stopped by an error (24 atoms, 36 k-points, spin-polarised): 46 s on 16 vCPUs (AMD EPYC).", "r²SCAN single point (24 atoms, 36 k-points, spin-polarised): 20 s on 16 vCPUs (AMD EPYC).", "pymatgen, Ewald sums of magnetic dipoles: 1 s on 4 vCPUs (AMD EPYC).", "Together these used 18 vCPU-minutes."]}}